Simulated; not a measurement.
{"formula": "Sr2AgCuSe2F2", "space_group": "P-4m2", "property": "band gap under pressure", "method": {"name": "r²SCAN, from cells of slightly less and more volume with the shape and atoms relaxed, at 0 K", "program": "dft", "known_error": "In our tests of r²SCAN on nine mostly stiff crystals without moments, the gap's dE/d ln V was on average 1.0 eV from the measured one and its dE/dP 7 meV per GPa, though a soft crystal's error per GPa can be many times that."}, "notes": ["The remaining notes are on the crystal's structure and ground state.", "r²SCAN puts Cu's and Ag's filled d levels too high, so such a compound's gap is typically 0.6 to 1.1 eV too narrow, and can close."], "caution": "Some of these results are doubtful; see the notes after them.", "structure": {"cell": {"a": 4.11, "c": 9.107}, "sites": [["Ag", "1a", 0, 0, 0], ["Sr", "2g", 0, 0.5, 0.3463], ["Cu", "1b", 0.5, 0.5, 0], ["Se", "2g", 0, 0.5, 0.815], ["F", "1c", 0.5, 0.5, 0.5], ["F", "1d", 0, 0, 0.5]], "relaxed_in": "r²SCAN", "starting_structure": "a calculated one from the Open Quantum Materials Database"}, "values": {"gap_slope_with_pressure_meV_per_GPa": 58.9, "gap_slope_with_log_volume_eV": -3.61, "least_direct_gap_slope_with_log_volume_eV": -3.61, "hydrostatic_bulk_modulus_GPa": 61.3}, "ground_state": {"method": "r²SCAN", "program": "dft", "energy_above_hull_meV_per_atom": 29, "band_gap_eV": 1.53, "magnetic_order": "none"}, "notes_on_the_results": {"notes": ["With 2% less and more volume (steps of 0.02 in ln V), and the shape and atoms relaxed, the pressure changes by +1.28 and −1.17 GPa, which is a bulk modulus of 61.3 GPa. Each 1% of volume changes a by 0.27% and c by 0.46%.", "The r²SCAN gap changes by +72 meV when squeezed and by −72 meV when stretched, so dE/d ln V is −3.61 eV and dE/dP is 58.9 meV per GPa.", "The gap stays direct, so the least direct gap has nearly the same slope.", "A small strain leads to a lower energy, so the structure may be unstable, and these results are for it with its symmetry kept."]}, "run_times": {"this_property": ["r²SCAN relaxation in a fixed cell, 5 runs (8 atoms, 256 k-points): from 19 s (1 step) to 44 s (3 steps) on 4 vCPUs (AMD EPYC), summing to 2.6 min.", "r²SCAN single point with band energies, 3 runs (8 atoms, 64 k-points, bands at 24 k-points): 11 to 12 s each on 4 vCPUs (AMD EPYC), summing to 35 s.", "Together these used 13 vCPU-minutes."]}}